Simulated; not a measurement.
{"formula": "ZnPtAsO6", "space_group": "P-31c", "property": "magnetic moments under pressure", "method": {"name": "r²SCAN, from cells of slightly less and more volume with the shape and atoms relaxed, at 0 K", "program": "dft", "known_error": "In our tests of r²SCAN on three strongly magnetic metals, the net moment's fall with pressure was within 12% of the measured one in two of them, but three times too small in YFe₂, and in 29 crystals whose d ln m/d ln V was 1 or more, another meta-GGA found no magnetic order in half, and typically differed by a factor of two in the rest."}, "notes": ["The values leave out spin–orbit coupling.", "The remaining notes are on the crystal's structure and ground state.", "Without a U, r²SCAN can turn an insulating oxide or halide with moments into a metal.", "r²SCAN can give a metal moments that are too large, or that the real one lacks, and can choose the wrong order."], "caution": "The crystal's structure or ground state is in some doubt; see the notes after the results.", "structure": {"cell": {"a": 4.986, "c": 8.746}, "sites": [["Zn", "2b", 0, 0, 0], ["Pt", "2c", "1/3", "2/3", 0.25], ["As", "2d", "2/3", "1/3", 0.25], ["O", "12i", 0.0201, 0.3638, 0.634]], "relaxed_in": "r²SCAN", "starting_structure": "a calculated one from the Alexandria database"}, "values": {"log_moment_slope_with_log_volume": 0.08, "hydrostatic_bulk_modulus_GPa": 149}, "ground_state": {"method": "r²SCAN", "program": "dft", "energy_above_hull_meV_per_atom": 66, "magnetic_order": "ferromagnetic"}, "notes_on_the_results": {"notes": ["With 2% less and more volume (steps of 0.02 in ln V), and the shape and atoms relaxed, in the same magnetic order, the pressure changes by +3.13 and −2.83 GPa, which is a bulk modulus of 149 GPa. Each 1% of volume changes a by 0.17% and c by 0.65%.", "The integral of the spin density's size, which is 0.12 μB per atom, changes by −0.17% when squeezed and by +0.15% when stretched, so d ln m/d ln V is 0.08. The net moment doesn't change.", "The remaining notes are on the crystal's structure and ground state.", "The Pt ions lie on a symmetry axis and, by a rough count from the net moment, may have their d level partly filled. Uniform strains that split it led to no clearly lower state, but no run started from a Jahn–Teller distortion that alternates from ion to ion. So r²SCAN could have missed a gap that needs such a distortion, or an order of the orbitals or charges.", "Spin–orbit coupling takes the ground state's density of states at the Fermi level from 0.36 to 0.49 per eV per atom."]}, "run_times": {"this_property": ["r²SCAN relaxation in a fixed cell, 5 runs (18 atoms, 600 k-points, spin-polarised): from 18 s (1 step) to 38 s (4 steps) on 16 vCPUs (AMD EPYC), summing to 2.4 min."]}}